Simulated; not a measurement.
{"formula": "Fe2Rh3", "space_group": "I4/mmm", "property": "optical response and colour of a metal", "method": {"name": "r²SCAN", "program": "dft", "known_error": "In our tests on 21 metals, its reflectance near 633 nm missed the measured one by 4 percentage points in the median, but by 19 to 28 in copper, TiN and AuAl₂, and in an earlier test by 38 in VN."}, "notes": ["The spectrum is that of independent particles, without local fields or spin–orbit coupling. The free electrons' damping isn't calculated, but taken as 0.1 eV. The transitions between bands are smeared by 0.1 eV, and their lifetimes, which would smooth peaks and dips, are left out.", "A reflectance is a flat surface's at normal incidence, and the colour is that of its mirror reflection in daylight. They and ε are means over polarisations. The film is free-standing and has that mean ε, and the sunlight is AM1.5G. The sphere is far smaller than the wavelength, and a value for a range is a mean over photon energy. The dip is the lowest clear local minimum from 390 to 750 nm, and its place is only rough.", "These are the figures of the magnetic order that is given, and can change much with that order. The plasma energy and colour can be far off if the moments are false.", "The lowest plasmon is taken as the first energy at which ε₁ rises through zero with an ε₂ under 2, or under 5 if that zero is sharp. The strongest peak of energy loss can lie far higher. Over 8 eV ε₁ often grazes zero, so the plasmon can be many eV wide, and another zero could have counted. Its energy hasn't been tested against measurement.", "The remaining notes are on the crystal's structure and ground state.", "r²SCAN puts the magnetic metals Cr, Fe and Co too low in energy beside many of their compounds, so one that has been made can seem unstable, most of all where that element is among its competing phases.", "r²SCAN can give a metal moments that are too large, or that the real one lacks, and can choose the wrong order."], "caution": "The crystal's structure or ground state is in some doubt; see the notes after the results.", "structure": {"cell": {"a": 2.978, "c": 15.386}, "sites": [["Fe", "4e", 0, 0, 0.4003], ["Rh", "2a", 0, 0, 0], ["Rh", "4e", 0, 0, 0.1907]], "relaxed_in": "r²SCAN", "starting_structure": "a calculated one from the Alexandria database"}, "values": {"unscreened_plasma_energy_of_free_electrons_eV": 5.12, "least_unscreened_plasma_energy_over_polarisations_eV": 4.53, "polarisation_of_plasmon_and_onset": "across c", "lowest_plasmon_eV": 8.64, "interband_onset_eV": null, "reflectance_percent": {"450 nm": 58, "550 nm": 58, "633 nm": 60, "650 nm": 61}, "permittivity_at_633_nm": {"ε1": -2.8, "ε2": 27}, "dip_in_reflectance": {"wavelength_nm": 570, "reflectance_percent": 58}, "interband_ε2": {"0.5 eV": 20, "0.75 eV": 35, "1 eV": 40, "1.25 eV": 43, "1.5 eV": 44, "2 eV": 26, "3 eV": 22, "5 eV": 6.4}, "plasmonic_quality_−ε1/ε2_at_633_nm": 0.1, "colour_CIELAB": {"L*": 81, "a*": 0, "b*": 0, "C*": 0}, "sunlight_absorbed_by_an_opaque_piece_percent": 38, "daylight_through_a_10_nm_film_percent": 16, "width_of_hyperbolic_range_eV": 0.0, "absorption_of_a_small_sphere_in_water_um2_per_um3": {"400 to 700 nm": 11, "700 to 1350 nm": 3.3}, "mean_interband_ε2_from_800_to_2500_nm": 38}, "ground_state": {"method": "r²SCAN", "program": "dft", "energy_above_hull_meV_per_atom": 12, "magnetic_order": "ferromagnetic"}, "notes_on_the_results": {"notes": ["The free electrons' plasma energy is 5.12 eV (5.4 across c and 4.5 along c). The plasmon is given for light polarised across c, where the crystal conducts best. That polarisation's ε₁ first rises through zero at 0.76 eV, but with an ε₂ of 41 that is too damped to count as a plasmon. The lowest zero that is sharp, or has little loss, is the plasmon at 8.64 eV.", "Up to 8 eV, the mean ε₂ of the transitions between bands has a local peak of 46 at 1.4 eV. For light polarised across c, the ε₂ of the transitions between bands is already over 1 at 0.3 eV, the lowest energy that is looked at, so no onset is given. A clear window, in which it stays under 1 just above the plasmon, is looked for only where the plasmon lies under 5 eV.", "At 633 nm, depending on the polarisation, it reflects 61% across c and 58% along c, a contrast of 4 points by the unrounded values.", "The absorption of a small sphere of it in water has no strong, clear peak between 0.5 and 5 eV, but rises to 75 μm² per μm³ by 5 eV. The sphere's plasmon needs ε₁ near −3.5 and a small ε₂.", "From 2.00 eV to 2.47 eV, ε₁ is negative for one polarisation and positive for another, and that is the widest of several such stretches. But to count as hyperbolic it has to be larger in size than ε₂ in both, and no such range is 0.05 eV wide. Within that stretch it comes nearest at 2.33 eV, where ε is −2.4 + 27i across c and 2.2 + 26i along c.", "The remaining notes are on the crystal's structure and ground state.", "The crystal's relaxation moved far from the starting structure.", "The ground state leaves out spin–orbit coupling, which is strong on Rh, and can change or remove the moments, and with them the order and any gap."]}, "run_times": {"this_property": ["r²SCAN single point with independent-particle optics (5 atoms, 1,600 k-points, 95 bands, k·p interpolation between the k-points, spin-polarised): 2.9 min on 4 vCPUs (AMD EPYC)."]}}